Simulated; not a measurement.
{"what": "The passage of one Cs atom through graphene with a divacancy whose 4 rim atoms each carry one H.", "series": ["Metals through graphene with a divacancy whose 4 rim atoms each carry one H (the metal changes)", "Cs through openings in graphene (the opening changes)"], "method": "Plane-wave PAW DFT in our DFT code, with a smooth cutoff about 510 eV, Gaussian smearing of 0.05 eV, a dipole correction and a search for lower electronic states at each minimum and top. Structures, and every value that names no other method, are from r²SCAN+rVV10 on a shifted 2×2 k-mesh, at its own lattice constant. The values of HSE06+rVV10, rev-vdW-DF2, RPBE are single points at those structures, and not their own minima or saddles. HSE06's rVV10 has our DFT code's own fitted damping. RPBE has no dispersion. Each value under energies includes the change that r²SCAN+rVV10 gave on a shifted 4×4 k-mesh. The periodic cell is neutral, with one guest, and the sheet free-standing, with no substrate, metal film or field. Energies are static, with no zero-point or thermal terms, and with collinear spin and no spin–orbit coupling.", "search": "The learned potential PET-MAD-S 1.6 proposed the structures: it dropped the atom on up to ten spots of each face (or of one, where they're alike) and put it at 16 random places in the sheet, all within 2.5 Å of the defect's middle, and relaxed 8 ways through, of which 2 had their minima relaxed in DFT. The minima and tops given here were then relaxed in r²SCAN+rVV10, with every atom free and the cell fixed, the tops by a climbing elastic band. The atom was also dropped into the widest channel in r²SCAN+rVV10 itself. The path is the lowest over all those hops, which may be joined through copies by symmetry. Hops that looked far lower than the highest weren't climbed. No path was tried on which the atom stays behind in place of one of the sheet's, so a lower route may exist. The landings and the path were chosen on the coarser k-mesh. In choosing the deepest minimum, one more within 0.15 eV of the lowest was also compared on the finer one.", "lab_check": "The barriers are unchecked, as we found no measured one for a metal's passage through a known opening. Against related measurements, mostly on supported sheets or bulk crystals, r²SCAN+rVV10 missed two of our marks. Taking a top under the free atom's energy plus 0.3 eV as passable, it gave 4 of 5 reported outcomes (3 of them inferred with DFT's help), but not the only one that was blocked, Au at bilayer silica. For K on graphene it gave a binding 46% (0.46 eV) stronger, and a height just over 7% lower, than those on graphite, against marks of 25% and 7%. It met our marks on 6 bond lengths in graphene's holes (1.2% off on average; 4 are EXAFS fits of N-doped carbon powders) and on adatoms' sites and magnetism (5 of 6 right, but not Co's site).", "known_errors": "The search can miss a lower path or minimum. A second one, with other random starts and twice the effort, moved 5 of 58 random cases' barriers by over 0.1 eV: one down by 0.4 eV (53%), and four up by 8 to 14%. Another learned potential led DFT to a barrier over 0.1 eV lower in 2 of 27 (by 4 to 5%), and to such a deeper minimum in 1 of 28 (by 7% of its binding). Cells about twice as large moved 10 barriers by 0.05 eV on average (1.5% of their mean, but 45% of the smallest), and their binding energies by up to 7%, though the cases that depend most on the k-mesh weren't among them. In 4 cases VASP, on the same structures, differed by up to 0.02 eV in the barrier (at most 8%) and up to 0.13 eV in the binding energy (29% of that one).", "definitions": "A minimum counts if the guest has pulled none of the sheet's atoms from its place and lies within 3.3 Å of the defect's axis, or else only where no other was found. A landing is the lowest such one that an atom dropped from that side relaxed into, which can lie within the sheet, or at which the proposed paths stopped at over 0.5 Å from the middle on that side, if the way from there has the same top. A barrier is the path's top over that landing, so it leaves out the energy to get away again afterwards. The binding energy is the free atom's and the empty sheet's, less that of the deepest minimum that counts, which needn't lie on the path. A height is over the sheet's middle plane, as that lies about the atom. The solid metal is bcc Cs.", "empty_sheet": {"cell": "C70H4", "unstrained_lattice_constant_A": 2.455, "faces_are_alike": true, "widest_straight_channel_radius_to_the_nuclei_A": 1.35, "buckling_A": 1.16, "cell_moment_muB": {"r²SCAN+rVV10": 0.0, "HSE06+rVV10": 0.0, "rev-vdW-DF2": 0.0, "RPBE": 0.0}, "work_function_of_the_upper_face_eV": 4.27, "about": "This is the lowest form that was found from starts near the plain cut. One whose atoms have hopped to other sites could be lower.", "largest_move_as_the_opening_relaxed_A": 1.48}, "free_atom_moment_muB": {"r²SCAN+rVV10": 1.0, "HSE06+rVV10": 1.0, "rev-vdW-DF2": 1.0, "RPBE": 1.0}, "energies": {"barrier_from_above_eV": {"r²SCAN+rVV10": 8.27, "HSE06+rVV10": 8.27, "rev-vdW-DF2": 7.62, "RPBE": 7.53}, "binding_energy_eV": {"r²SCAN+rVV10": 1.89, "HSE06+rVV10": 1.8, "rev-vdW-DF2": 1.67, "RPBE": 1.2}, "top_over_the_free_atom_eV": {"r²SCAN+rVV10": 6.37, "HSE06+rVV10": 6.47, "rev-vdW-DF2": 5.96, "RPBE": 6.33}, "deepest_minimum_over_the_solid_metal_eV": {"r²SCAN+rVV10": -1.12}, "top_over_the_solid_metal_eV": {"r²SCAN+rVV10": 7.15}, "deepest_minimum_over_an_adatom_on_the_perfect_sheet_eV": {"r²SCAN+rVV10": -0.15, "HSE06+rVV10": -0.15, "rev-vdW-DF2": -0.14, "RPBE": -0.1}, "top_over_an_adatom_on_the_perfect_sheet_eV": {"r²SCAN+rVV10": 8.12, "HSE06+rVV10": 8.12, "rev-vdW-DF2": 7.49, "RPBE": 7.43}}, "agreement": {"barrier_from_above": "The 4 functionals span 0.74 eV (9% of r²SCAN+rVV10's value), and agree on the sign.", "binding_energy": "The 4 functionals span 0.69 eV (37% of r²SCAN+rVV10's value), and agree on the sign.", "top_over_the_free_atom": "The 4 functionals span 0.51 eV (8% of r²SCAN+rVV10's value), and agree on the sign."}, "rates": {"about": "log₁₀ of the passages a second of an atom at the upper landing, by Arrhenius's law with an assumed, and not calculated, attempt frequency of 10¹³ per second. It leaves out getting away on the far side, and the atom's leaving by easier ways.", "at_100_C": {"r²SCAN+rVV10": -98.7, "HSE06+rVV10": -98.7, "rev-vdW-DF2": -89.9, "RPBE": -88.7, "spread_in_decades": 10.0}, "at_400_C": {"r²SCAN+rVV10": -48.9, "HSE06+rVV10": -48.9, "rev-vdW-DF2": -44.0, "RPBE": -43.4, "spread_in_decades": 5.5}}, "landing_from_above": {"height_A": 2.86, "nearest_neighbours_A": {"C": [3.1, 3.11, 3.28, 3.31]}, "guest_hirshfeld_moment_muB": 0.01, "guest_bader_charge_e": 0.89, "largest_move_of_a_sheet_atom_A": 0.12, "cell_moment_muB": {"r²SCAN+rVV10": 0.95, "HSE06+rVV10": 1.0, "rev-vdW-DF2": 0.0, "RPBE": 0.0}, "about_the_moments": "On the finer k-mesh r²SCAN+rVV10 gives the cell 0.0 μB, so these moments, and the splitting of any levels, come partly from the coarser one.", "work_function_of_the_upper_face_eV": 2.55}, "top_of_the_path": {"height_A": -0.0, "nearest_neighbours_A": {"H": [2.48, 2.48, 2.48, 2.48], "C": [2.56, 2.56, 2.56, 2.56, 2.94, 2.94, 2.94, 2.94]}, "guest_hirshfeld_moment_muB": 0.05, "guest_bader_charge_e": 0.82, "largest_move_of_a_sheet_atom_A": 1.2, "cell_moment_muB": {"r²SCAN+rVV10": 1.0, "HSE06+rVV10": 1.0, "rev-vdW-DF2": 0.0, "RPBE": 0.0}, "about_the_moments": "On the finer k-mesh r²SCAN+rVV10 gives the cell 0.28 μB, so these moments, and the splitting of any levels, come partly from the coarser one.", "work_function_of_the_upper_face_eV": 3.73, "energy_of_bending_the_sheet_alone_eV": 5.52}, "path": {"about": "From above to below, in r²SCAN+rVV10, without the finer mesh. Energies count from the landing from above, and the images' include the smearing's entropy.", "steps": [{"minimum_eV": 0.0, "height_A": 2.86, "nearest_neighbours_A": {"C": [3.1, 3.11, 3.28, 3.31]}}, {"hop": "not climbed, as it looked far lower than the highest"}, {"minimum_eV": 0.01, "height_A": 2.86, "nearest_neighbours_A": {"H": [3.08], "C": [3.17, 3.2, 3.23, 3.25, 3.4]}}, {"hop": "climbed", "top_eV": 8.2, "images_height_A": [2.86, 2.89, 2.63, 1.76, -0.0, -1.81, -2.68, -2.87, -2.86], "images_eV": [0.01, 0.01, 1.35, 4.84, 8.23, 4.67, 1.11, 0.02, 0.01], "images_cell_moment_muB": [0, 0, 0, 0, 0, 0, 0, 0, 0]}, {"minimum_eV": 0.01, "height_A": -2.86, "nearest_neighbours_A": {"H": [3.08], "C": [3.17, 3.2, 3.23, 3.25, 3.4]}}, {"hop": "not climbed, as it looked far lower than the highest"}, {"minimum_eV": 0.0, "height_A": -2.86, "nearest_neighbours_A": {"C": [3.1, 3.11, 3.28, 3.31]}}], "crosses_this_far_from_the_axis_A": 0.0, "higher_paths_tops_eV": [8.66]}, "structures": {"about": "Cartesian positions in Å, from r²SCAN+rVV10, of the guest and of 24 of the sheet's atoms about its way.", "cell": [[14.728, 0.0, 0.0], [-7.364, 12.755, 0.0], [0.0, 0.0, 14.0]], "empty": ["C -1.83 2.49 0.25", "C -0.61 1.87 0.58", "C 0.61 -1.87 -0.58", "C 1.83 -2.49 -0.25", "C 1.92 0.40 0.58", "C 3.07 -0.34 0.25", "C 0.61 2.52 0.52", "C 1.87 1.79 0.52", "C 0.62 3.92 0.30", "C 3.05 -1.76 0.00", "C 4.30 0.36 0.16", "C 3.08 2.50 0.30", "C -4.30 -0.36 -0.16", "C -3.08 -2.50 -0.30", "C -3.07 0.34 -0.25", "C -1.92 -0.40 -0.58", "C -3.05 1.76 0.00", "C -0.62 -3.92 -0.30", "C -1.87 -1.79 -0.52", "C -0.61 -2.52 -0.52", "H -1.04 0.14 -0.86", "H -0.64 0.83 0.86", "H 1.04 -0.14 0.86", "H 0.64 -0.83 -0.86"], "landing_from_above": ["Cs -1.28 -2.28 2.37", "C -1.82 2.48 0.25", "C -0.61 1.87 0.57", "C 0.61 -1.86 -0.64", "C 1.82 -2.48 -0.27", "C 1.92 0.41 0.57", "C 3.06 -0.34 0.25", "C 0.62 2.52 0.55", "C 1.88 1.80 0.55", "C 0.62 3.92 0.35", "C 3.04 -1.76 0.00", "C 4.30 0.36 0.19", "C 3.09 2.50 0.35", "C -4.30 -0.36 -0.18", "C -3.09 -2.50 -0.39", "C -3.06 0.34 -0.27", "C -1.92 -0.40 -0.64", "C -3.04 1.76 0.00", "C -0.62 -3.93 -0.39", "C -1.88 -1.80 -0.64", "C -0.62 -2.53 -0.65", "H -1.04 0.14 -0.92", "H -0.62 0.81 0.77", "H 1.01 -0.13 0.77", "H 0.64 -0.83 -0.92"], "top_of_the_path": ["Cs 0.00 0.00 0.00", "C -1.82 2.50 0.51", "C -0.69 2.08 1.32", "C 0.69 -2.08 -1.32", "C 1.82 -2.50 -0.51", "C 2.15 0.44 1.32", "C 3.08 -0.32 0.51", "C 0.64 2.62 1.17", "C 1.95 1.87 1.17", "C 0.64 3.96 0.67", "C 2.98 -1.72 0.00", "C 4.31 0.38 0.32", "C 3.11 2.54 0.67", "C -4.31 -0.38 -0.32", "C -3.11 -2.54 -0.67", "C -3.08 0.32 -0.51", "C -2.15 -0.44 -1.32", "C -2.98 1.72 0.00", "C -0.64 -3.96 -0.67", "C -1.95 -1.87 -1.17", "C -0.64 -2.62 -1.17", "H -1.50 0.12 -1.97", "H -0.86 1.24 1.97", "H 1.50 -0.12 1.97", "H 0.86 -1.24 -1.97"]}, "run_times": ["relaxation with r²SCAN+rVV10 in our DFT code (2 atoms): 4 s on 8 vCPUs (AMD EPYC).", "starting structures, relaxed by the learned potential PET-MAD-S 1.6 (74 atoms): 76 s on 4 vCPUs (AMD EPYC).", "r²SCAN+rVV10 relaxations in our DFT code, with searches for lower electronic states, 18 runs (74 to 75 atoms): 94 to 433 s each on 16 vCPUs (AMD EPYC, Intel Xeon).", "a search for resting places and paths, by the learned potential PET-MAD-S 1.6 (75 atoms): 1,430 s on 8 vCPUs (AMD EPYC).", "r²SCAN+rVV10 climbing elastic band in our DFT code, with a search for lower electronic states at its top, 3 runs (75 atoms): 523 to 4,854 s each on 16 vCPUs (AMD EPYC, Intel Xeon).", "single points in our DFT code, with searches for lower electronic states, by r²SCAN+rVV10, rev-vdW-DF2, RPBE, 5 runs (1 to 75 atoms): 53 to 837 s each on 16 vCPUs (AMD EPYC, AMD EPYC 9755, Intel Xeon).", "HSE06+rVV10 single point in our DFT code, started from r²SCAN+rVV10's, with searches for lower electronic states, 2 runs (75 atoms): 41 to 51 s each on one H100.", "single points in our DFT code, with searches for lower electronic states, by r²SCAN+rVV10 (74 atoms): 127 s on 16 vCPUs (AMD EPYC).", "HSE06+rVV10 single point in our DFT code, started from r²SCAN+rVV10's, with searches for lower electronic states, 2 runs (1 to 74 atoms): 12 to 33 s each on one H200.", "r²SCAN+rVV10 relaxation of the solid metal in our DFT code (1 atoms): 27 s on 8 vCPUs (AMD EPYC)."]}